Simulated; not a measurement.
{"formula": "K2MgCoF6", "space_group": "P4/mmm", "property": "relaxed structure and formation energy", "method": {"name": "r²SCAN+U (U = 2.3 eV on Co)", "program": "dft", "known_error": "On oxides and halides with a U in our tests, it missed measured formation enthalpies by 0.03 eV per atom and volumes by 1% on average. Its competing phases and elements may have used any of our builds. Put on one zero, their energies agreed within 0.13 meV per atom in nine of ten, but about one magnetic run in fifty ended in another state."}, "notes": ["A learned potential took the relaxation's first steps, and DFT finished it. No distortion of lower symmetry was looked for, except any that an order of spins or orbitals brings, so the crystal may be unstable against one.", "The hull is built from a list of measured and predicted phases of these elements, in the same method. Most of those were relaxed by a learned potential and then loosely by DFT, which in a few left the potential's cell as it was.", "The energies of the metals with a U, and of O₂, F₂ and Cl₂, each have a shift that is fitted to measured formation enthalpies.", "In our tests on fluorides of Cr and Co, the method favoured the metal's higher valence by about 0.2 eV per metal atom, which bears on the energy above the hull.", "A label such as F1 counts that element's sites, in the structure's order.", "The formation energy is relative to bcc K, hcp Mg, Co's fitted energy and F₂'s fitted energy.", "Our list of phases has no other structure of this formula, so none was compared.", "Its gap is called direct or indirect in the zone of the magnetic cell, which is twice as large as the crystal's primitive cell and folds its bands.", "In our tests on five chlorides and bromides, the gap in r²SCAN with a U was up to 1.5 eV too narrow. We have tested no fluoride, whose gap may be several eV too narrow.", "r²SCAN+U can choose the wrong magnetic order, or give one to a crystal that really has none."], "caution": "Some of these results are doubtful; see the notes after them.", "values": {"formation_energy_eV_per_atom": -3.139, "energy_above_hull_meV_per_atom": 2, "band_gap_eV": 3.91, "gap_is_direct": true, "least_direct_gap_eV": 3.91, "density_g_per_cm3": 3.51, "volume_Å3_per_atom": 13.04, "magnetic_order": "antiferromagnetic", "kind_of_order_is_decided_in_this_method": true, "net_moment_μB_per_formula_unit": 0.0, "dimensions_of_bonding": 3, "is_polar": false, "nearest_neighbours_Å": {"Mg–F": 1.98, "Co–F": 2.01, "K–F": 2.84}, "neighbours": {"K": "12 F (4 at 2.84 and 8 at 2.85 Å) [KF₁₂ cuboctahedron]", "Mg": "6 F (2 at 1.98 and 4 at 2.01 Å) [MgF₆ octahedron]", "Co": "6 F (4 at 2.01 and 2 at 2.05 Å) [CoF₆ octahedron]", "F1": "2 Co at 2.01 Å (180° apart) and 4 K at 2.85 Å", "F2": "2 Mg at 2.01 Å (180° apart) and 4 K at 2.84 Å", "F3": "1 Mg at 1.98 Å, 1 Co at 2.05 Å and 4 K at 2.85 Å"}, "shortest_distances_of_other_pairs_Å": {"K–Mg": 3.48, "K–Co": 3.49}, "lowest_mixture_of_other_formulas": [{"formula": "KCoF3", "space_group": "Pm-3m", "share_of_atoms": 0.5, "formation_energy_eV_per_atom": -2.694, "structure_is_from": "the Materials Project"}, {"formula": "KMgF3", "space_group": "Pm-3m", "share_of_atoms": 0.5, "formation_energy_eV_per_atom": -3.59, "structure_is_from": "the Materials Project"}], "energy_above_that_mixture_meV_per_atom": 2}, "structure": {"cell": {"a": 4.026, "c": 8.048}, "sites": [["K", "2g", 0, 0, 0.2497], ["Mg", "1c", 0.5, 0.5, 0], ["Co", "1d", 0.5, 0.5, 0.5], ["F", "2e", 0, 0.5, 0.5], ["F", "2f", 0, 0.5, 0], ["F", "2h", 0.5, 0.5, 0.2455]], "relaxed_in": "r²SCAN+U (U = 2.3 eV on Co)", "before_relaxation": {"source": "a calculated one, made by putting other elements into a structure from the Materials Project or the Crystallography Open Database and relaxing it with the learned potential PET-OMat", "space_group": "P4/mmm", "cell": {"a": 4.088, "c": 8.174}, "sites": [["K", "2g", 0, 0, 0.2505], ["Mg", "1c", 0.5, 0.5, 0], ["Co", "1d", 0.5, 0.5, 0.5], ["F", "2e", 0, 0.5, 0.5], ["F", "2f", 0, 0.5, 0], ["F", "2h", 0.5, 0.5, 0.2465]]}}, "notes_on_the_results": {"notes": ["Through its 6 F, Mg shares corners with 4 Mg (Mg–F–Mg 180°) and 2 Co. Through its 6 F, Co shares corners with 2 Mg and 4 Co (Co–F–Co 180°). That count leaves out K.", "Occupations of the d shells' natural orbitals, out of 1 for each spin, with U = 2.3 eV on Co: Co, majority 1.00 × 4, 0.99 and minority 1.00 × 2, 0.09 × 2, 0.03.", "The electrons with a U may settle in several states, and this is the lowest that a search found in this cell. The orbitals with a U have less symmetry than the starting structure, and the atoms were free to follow."]}, "run_times": {"relaxation_and_ground_state": ["r²SCAN+U single point (10 atoms, 64 k-points, spin-polarised): 23 s on 4 vCPUs (Intel Xeon).", "r²SCAN+U search for the lowest filling of the orbitals, 3 runs (spin-polarised, light settings): from 6 s (20 atoms, 9 k-points) to 43 s (10 atoms, 18 k-points) on 4 vCPUs (AMD EPYC), summing to 79 s.", "r²SCAN+U single point, 18 runs: from 7 s (10 atoms, 64 k-points, spin-polarised) to 23 s (20 atoms, 24 k-points, spin-polarised, light settings) on 4 vCPUs, summing to 3.7 min.", "r²SCAN+U single point (20 atoms, 32 k-points, spin-polarised, light settings): 9 s on 16 vCPUs (Intel Xeon).", "r²SCAN+U relaxation (10 atoms, 64 k-points, spin-polarised, 5 steps): 29 s on 4 vCPUs (Intel Xeon).", "r²SCAN+U relaxation, 4 runs (spin-polarised): from 12 s (10 atoms, 64 k-points, 4 steps) to 39 s (20 atoms, 135 k-points, 4 steps) on 16 vCPUs (Intel Xeon), summing to 84 s.", "r²SCAN+U single point with band energies, 2 runs (20 atoms, 135 k-points, spin-polarised): 26 s (bands at 20 k-points) and 30 s (bands at 87 k-points) on 16 vCPUs (Intel Xeon).", "Together these used 63 vCPU-minutes."]}}